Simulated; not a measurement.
{"formula": "Nb2PdPt", "space_group": "Cmmm", "property": "Bader charges", "method": {"name": "r²SCAN, with Bader's analysis of the density", "program": "our DFT code", "known_error": "In our tests on over 100 crystals, our DFT code's and VASP's mean charges of an element differed by 0.01 e in the median, and by about 0.3 e at most, in perchlorates, where our DFT code's match a calculation with all the electrons."}, "notes": ["A Bader charge is not an oxidation state: in a salt it's usually smaller, and in an alloy it also counts how the atoms share the space.", "Our own script averages the atoms' charges, and gives any maximum of the density on a bond between two like atoms of a non-metal or metalloid to those atoms.", "Electrons between the atoms, as in an electride, count as an atom's unless the density has a maximum there.", "The values leave out spin–orbit coupling."], "structure": {"cell": {"a": 5.612, "b": 8.203, "c": 2.802}, "sites": [["Nb", "4e", 0.25, 0.25, 0], ["Pd", "2c", 0.5, 0, 0.5], ["Pt", "2d", 0, 0, 0.5]], "relaxed_in": "r²SCAN", "starting_structure": "a calculated one from the Alexandria database"}, "values": {"mean_charges_e": {"Nb": 1.02, "Pd": -0.82, "Pt": -1.23}, "mean_basin_volumes_Å3": {"Nb": 13.8, "Pd": 17.2, "Pt": 19.6}}, "ground_state": {"method": "r²SCAN", "program": "our DFT code", "energy_above_hull_meV_per_atom": 31, "magnetic_order": "none"}, "run_times": {"this_property": ["Our DFT code, r²SCAN single point with Bader charges (4 atoms, 3,072 k-points): 36 s on 4 vCPUs (AMD EPYC)."]}}